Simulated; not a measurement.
{"formula": "SrLaPSe", "space_group": "R3m", "property": "infrared spectrum", "method": {"name": "r²SCAN+rVV10, from the harmonic vibrations at Γ and the Born charges, with the response to a field in r²SCAN", "program": "dft", "known_error": "In our tests of r²SCAN on 200 measured infrared and Raman lines of 41 crystals, half of the frequencies were within 1.6% and nine in ten within 7%, soft ones worst, but no intensity was compared with a measurement."}, "notes": ["By symmetry, the optical modes are 3A1 + 3E, seen in both Raman and infrared spectra.", "Only a few kinds of bond are examined in naming a mode's motion, so it may also stretch others.", "The lines are at their harmonic, transverse frequencies. Stability away from Γ wasn't calculated. Intensities are areas, averaged over directions and for a mole of the formula as it's written. A relative one has the largest as 100. Brackets give the direction of the field that is absorbed. Only the main shares of the kinetic energy are given.", "The remaining notes are on the crystal's structure and ground state.", "The gap in r²SCAN+rVV10 is typically 20 to 30% too narrow, by our tests."], "structure": {"cell": {"a": 4.346, "c": 21.43}, "sites": [["Sr", "3a", 0, 0, 0], ["La", "3a", 0, 0, 0.4901], ["P", "3a", 0, 0, 0.7523], ["Se", "3a", 0, 0, 0.2444]], "relaxed_in": "r²SCAN+rVV10", "starting_structure": "a calculated one from the Alexandria database"}, "values": {"infrared_active_lines": 6, "strongest_line_cm-1": 208, "its_intensity_km_per_mol": 1159, "total_intensity_km_per_mol": 2046, "highest_polar_longitudinal_frequency_cm-1": 289, "lines": [{"frequency_cm-1": 97, "symmetry": "E (⊥ c)", "relative_intensity": 5, "raman_active": true, "kinetic_energy": "La 51%, Sr 40%"}, {"frequency_cm-1": 123, "symmetry": "E (⊥ c)", "relative_intensity": 26, "raman_active": true, "kinetic_energy": "Se 67%, Sr 31%"}, {"frequency_cm-1": 140, "symmetry": "A1 (∥ c)", "relative_intensity": 23, "raman_active": true, "kinetic_energy": "Se 69%, Sr 21%"}, {"frequency_cm-1": 169, "symmetry": "A1 (∥ c)", "relative_intensity": 0, "raman_active": true, "kinetic_energy": "Sr 52%, La 45%"}, {"frequency_cm-1": 208, "symmetry": "E (⊥ c)", "relative_intensity": 100, "raman_active": true, "kinetic_energy": "P 90%", "motion": "stretches La–P and Sr–P"}, {"frequency_cm-1": 248, "symmetry": "A1 (∥ c)", "relative_intensity": 21, "raman_active": true, "kinetic_energy": "P 90%", "motion": "stretches Sr–P and La–P"}]}, "ground_state": {"method": "r²SCAN+rVV10", "program": "dft", "energy_above_hull_meV_per_atom": 65, "magnetic_order": "none"}, "notes_on_the_results": {"notes": ["The Born charges, as means over directions and each element's atoms, are 2.50 for Sr, 3.84 for La, −3.58 for P and −2.76 for Se. A line's dipole needn't follow from the mean Born charges, since their principal values run from 2.82 to 4.35 for La."]}, "run_times": {"this_property": ["r²SCAN+rVV10 finite-difference Γ-point phonons with their ground state (4 atoms, 196 k-points): 20 s on 16 vCPUs (Intel Xeon).", "r²SCAN DFPT permittivity and Born charges with their ground state (4 atoms, 196 k-points, further k-points of its own for the field's response): 64 s on 4 vCPUs (Intel Xeon).", "Together these used 9.6 vCPU-minutes."]}}